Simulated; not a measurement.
{"film": "amorphous In–W oxide (In:W = 14:1)", "defect": "an oxygen vacancy", "series": "Oxygen vacancies in amorphous In–W oxide (In:W = 14:1), from site to site", "method": "Plane-wave PAW DFT in our DFT code, at the one k-point (¼, ¼, ¼) and at the film's own fixed lattice. r²SCAN found the structures, with the middle of a smooth cutoff at 330 eV in the searches and then at 540 eV. HSE06, DD-PBE0 and HISS are single points at those structures, at 510 eV. DD-PBE0 has 1/ε∞ = 0.24 of exact exchange, by the film's calculated ε∞, and HISS is a double range-separated hybrid. An even number of electrons was relaxed without spin, and then tested for a lower magnetic state in r²SCAN, but in the hybrids' single points only at saddles with a narrow gap, and where W has about a fifth or more of r²SCAN's highest filled level. \"HSE06, relaxed\" is no single point, but has each structure converged again in HSE06. At each charge DFT relaxed starting structures about the site, and for a full shell that stayed there a learned potential proposed more. The lowest form at the site was taken, which needn't be the lowest in the cell. Where hops were searched, it then settled, step by step, into any lower minimum that it reaches with its electrons kept, either over less than 0.2 eV or, if that minimum is no hop away, by a way no higher than its lowest hop. Values are for the settled form unless they say otherwise. No search was made for single electrons on one or two W ions, which r²SCAN may not hold. A vacancy lies at that O site of the perfect film which is left over when all O are matched to those by the least movement, so it can move while trapped electrons stay on some of the same metals. An ionised one often settles at another site, and its main level then includes that move. Annealing, which wasn't done, would let an ionised one find lower sites and the glass close up further about it, and so raise its levels. Where no other start held two electrons, some moved metals or an O by 1 to 3 Å to make room for them, and how fast such a form arises is unknown. A formation energy has the Fermi level at the conduction edge, counts O from ½O₂ and H from ½H₂ at rest, and has Kumagai and Oba's correction for a charge's images. A level (q/q′) is the Fermi level at which those charges tie. Levels are counted from the same method's conduction edge in the perfect cell, with its atoms at rest, so a negative one is in the gap and a positive one in the band. That edge is at Γ, from a 2×2×2 mesh. Electrons that spread over more than a quarter of the atoms are the band's, and give no value. Atoms' shares and charges, lengths and harmonic wavenumbers are r²SCAN's. A free energy adds the ideal gas and three modes for each atom that comes or goes, and no other change in the film's vibrations or edges. To see whether the glass itself had relaxed, each full shell's form was undone, with any missing O put back in the best of up to 25 holes. A form one hop away wasn't, and may include such a gain. It's the end of one of the lowest few hops, and others may end lower. A metal counts as bonded to O and to H within 2.65 and 2.45 Å for In and 2.55 and 2.25 Å for W. A bond to O is broken or made if it passes that by 0.15 Å on both sides. Coordinates are in Å from the O, the vacant site, the H or the middle of two H.", "film's_making": "The film is modelled by 6 cubic and periodic cells of 156 atoms, with no surface and no hydrogen of their own. They're fully oxidised (In at +3, W at +6), so no cation dopes them, and they have no carriers. A learned potential cooled each from a melt, at 30 K/ps from 1,900 to 700 K, at no pressure. Its cations began mixed at random, and cells so small can't show whether they would separate. 1 more of this film's cells was dropped for beginning to crystallise. r²SCAN relaxed the cells to zero pressure, though a cube keeps a shear stress, mostly of 1 to 2 GPa, and aged them: it put a vacancy (neutral, and +2) or a proton at each O, or a hydride beside each metal atom, relaxed, undid that and relaxed again, and kept forms that were over 0.04 eV lower with no O–O or metal–metal bond. A wider search can still find lower ones. A sputtered or ALD film isn't made so, and its structure may differ.", "known_errors": "A random sample of defects was repeated, across some tens of amorphous oxides of In or Sn with various other cations. At the same structures, 34 r²SCAN levels differed in VASP by 0.03 eV, and 70 formation energies by 0.05 (root mean squares; 2 and 4% of the gap). From each method's conduction edge, 136 levels lay on average 0.53 eV higher in r²SCAN than in the RPA with G₀W₀'s edge, and 0.38 higher in HSE06 (20 and 14% of G₀W₀'s gap). DD-PBE0's and HISS's differed from the RPA's by 2 and 4% of it (root mean squares), though their gaps are 19 and 23% wider. None of those was a one-electron level, or that of a hydroxyl's own search. The following tests are of the same methods in amorphous In–Ga–Zn oxides, and not in this film. At 34 sites r²SCAN's search was repeated with twice the effort and another seed. Of their 60 forms, 49 kept their energy within 0.05 eV. Seven came out lower, by up to 0.4 eV (about 30% of r²SCAN's gap), and four higher, by up to 0.75. Forms in five compositions were relaxed again in cells eight times as large, in r²SCAN at the lower cutoff and with no new search. Some bare vacancies then gave their electrons to the band, and fell by 0.4 to 1.5 eV (30% of r²SCAN's gap or more), so the small cell can hold forms that a film wouldn't. They were all three neutral ones whose filled level lay within 0.3 eV of the conduction edge, three of 13 from there to 0.7, and seven of nine at +1 within 0.6, but none of 13 deeper forms. With electrons kept at the defect, 39 levels moved by 0.05 eV (root mean square; 4% of that gap), and 81 formation energies by 0.06, but 20 others, in which more than five atoms move over 0.5 Å, by 0.18 (15%). Where the ionised vacancy barely stays at its site, how far it settles depends on the search. ", "lab_check": "Nothing that this method gives for defects in this film has been checked against measurements. Against six measured amorphous oxides with Sn or Mg, HSE06's gaps were on average 31% too narrow, and HISS's and DD-PBE0's 12 and 15% off (root mean squares). What follows is of the same method in oxides of In, Ga and Zn alone. We found no measured thermodynamic level or formation energy of this defect in an amorphous film, so those and their trends with composition are unchecked. In crystalline ZnO, each method makes the vacancy deep, with no stable +1 charge, as is observed. Its filled level's depth there was 32% (1.0 eV) less than its absorption peak's energy in HSE06, which misses our bar of 0.8 eV, and 9 to 11% less in DD-PBE0 and HISS. With no bar set, 53 neutral vacancies' filled levels in amorphous InGaZnO₄ were compared with the mean optical depths of states in two sorts of transistor, which were put down to vacancies only by comparison with DFT. On average HSE06's were 17 and 31% too shallow, DD-PBE0's 36 and 13% too deep, and HISS's within 15%. HSE06's gap of amorphous InGaZnO₄ is 21% under measured ones, and DD-PBE0's and HISS's are 8 to 9% over.", "cell": {"atoms": "In56 W4 O96", "side_Å": 12.72, "film's_density_g/cm³": 7.04}, "site": "cell 2, site 125 (In4), an O that was chosen at random, apart from its cell's others", "that_O_in_the_perfect_film": {"its_metals_(and_how_many_O_each_has)": "In at 2.15 Å (6 O), In at 2.20 Å (5 O), In at 2.24 Å (7 O), In at 2.27 Å (6 O)", "Bader_charge_e": -1.29, "electron's_potential_energy_over_the_mean_at_O_eV": 0.08, "atoms_within_3.5_Å_xyz": "O 0.00 0.00 0.00; In -1.90 -0.55 -0.85; In 2.02 -0.88 0.00; In 0.38 2.09 -0.72; In -0.09 0.41 2.23; O -1.51 1.39 -1.83; O 1.00 2.17 1.47; O 2.43 1.01 -0.97; O 1.74 -0.79 2.13; O -1.45 -2.60 -0.20; O -1.61 -1.00 2.45; O -3.29 0.36 0.58; O 1.78 -2.62 -1.16"}, "cell's_gap_eV": {"r²SCAN": 1.27, "HSE06": 2.22, "DD-PBE0": 2.82, "HISS": 3.14, "HSE06, relaxed": 2.28}, "calculated_static_permittivity_in_the_correction": 18.3, "charges": [{"charge": "+2", "starting_structures": "27, of which 3 went to another place or bonding", "film's_change": {"furthest_move": "In by 0.86 Å", "move_over_0.5_Å": "8 In and 12 O", "bonds_broken": "13 In–O", "bonds_made": "12 In–O"}, "atoms_within_3.5_Å_xyz": "O -1.07 1.16 -1.44; In -2.19 -0.47 -0.78; In 0.69 2.32 -0.79; In -0.33 0.69 2.49; In 2.42 -0.99 0.12; O 1.57 -0.71 2.05; O 0.79 2.15 1.38; O 2.40 0.92 -0.91; O -1.45 -2.34 -0.18; O -1.67 -0.81 2.21; O 1.78 -2.46 -1.23", "formation_energy_eV": {"r²SCAN": 2.58, "HSE06": 2.68, "DD-PBE0": 3.23, "HISS": 3.85, "HSE06, relaxed": 2.79}, "of_which_the_images'_correction_in_r²SCAN_eV": 0.25, "a_lower_form_one_hop_away": {"hop": "the vacancy moves", "barrier_in_r²SCAN_eV": 0.9, "formation_energy_eV": {"r²SCAN": 1.47, "HSE06": 1.51, "DD-PBE0": 2.07, "HISS": 2.59, "HSE06, relaxed": 1.6}}}, {"charge": "+1", "starting_structures": "1, of which 1 gave electrons to the conduction band", "no_form": "r²SCAN found none here, and the hybrids weren't tried."}, {"charge": "0", "starting_structures": "53, of which 46 gave electrons to the conduction band and 7 went to another place or bonding", "no_form": "r²SCAN found none here, and the hybrids weren't tried."}], "level_(+2/0)_from_the_conduction_edge_eV": "None was found: in r²SCAN no starting structure held further electrons at the defect while that stayed at its site, so there it's a shallow donor.", "notes": ["At charge +2, the film doesn't go back once the defect is undone, but in r²SCAN stays 0.22 eV over where it began."], "note_on_the_runs": "A run of rough relaxations has up to four, with the time of all and the steps of the longest.", "run_times": ["rough r²SCAN relaxations of a search, in our DFT code, 32 runs (155 to 156 atoms): 81 to 1,385 s each on 4 vCPUs (AMD EPYC, Intel Xeon).", "relaxations with a learned potential, and not DFT (155 atoms): 6 s on one shared H100.", "r²SCAN relaxation and single point, in our DFT code, 3 runs (155 to 156 atoms): 262 to 553 s each on 8 vCPUs (AMD EPYC, Intel Xeon).", "single points in HSE06, DD-PBE0, HISS, with the search for lower states, in our DFT code, 2 runs (155 to 156 atoms): 45 to 58 s each on one H100.", "HSE06 relaxation and single point, in our DFT code, 2 runs (155 to 156 atoms): 23 to 29 s each on one H100.", "the molecule O₂ in each method, in our DFT code (2 atoms): 331 s on 8 vCPUs (AMD EPYC 9755).", "r²SCAN force constants by finite differences, in our DFT code (156 atoms): 422 s on 8 vCPUs (Intel Xeon).", "single points in r²SCAN, HSE06, DD-PBE0, HISS, with the search for lower states, in our DFT code (156 atoms): 179 s on one H100.", "single points in HSE06, with the search for lower states, in our DFT code (156 atoms): 39 s on one H100."]}